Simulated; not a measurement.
{"title": "an adsorbed RuCl₃ taking Cl from the terrace, and leaving as RuCl₄, on Ru(10-10) with 6 Cl on the cell's terrace", "sort": "a metal adatom's uptake of a ligand, and its desorption", "process": "chemical etching, by neutral molecules or atoms in a vacuum, with no ions, light or solvent", "equation": "*RuCl₃ + *Cl → RuCl₄(g)", "notation": "A star marks an atom or group that is bound to the metal, and (g) one molecule in the gas. The adatom is written with every ligand that touches it, whether or not that also touches the terrace.", "surface": "Ru(10-10), with one Ru adatom as *RuCl₃, and 6 further Cl on the terrace in each cell (6.5 per nm²). A learned potential relaxed 240 arrangements, and DFT 1 of the lowest that have just those ligands on the adatom, a further Cl near it and a whole terrace. The lowest that kept those ligands and the terrace in DFT is used, and another form may be lower.", "series": [{"series": "A metal's adatom takes a ligand from the terrace and desorbs (the element that it takes: Cl; the atoms of that element that it already has: 3; its other ligands, which are O atoms: 0; the atoms of that element on the cell's terrace: 6)", "what_changes": "the metal and its face", "here": "Ru on Ru(10-10)"}, {"series": "A metal's adatom takes a ligand from the terrace and desorbs (the metal and its face: Ru on Ru(10-10); the element that it takes: Cl; its other ligands, which are O atoms: 0; the atoms of that element on the cell's terrace: 6)", "what_changes": "the atoms of that element that it already has", "here": 3}, {"series": "A metal's adatom takes a ligand from the terrace and desorbs (the metal and its face: Ru on Ru(10-10); the element that it takes: Cl; the atoms of that element that it already has: 3; its other ligands, which are O atoms: 0)", "what_changes": "the atoms of that element on the cell's terrace", "here": 6}], "method": {"slab": "The slab was cut from the bulk crystal, with 8 atomic layers. The lowest 4 are held at the bulk's places. For this record DFT relaxed all but the 32 held atoms of the slab's 74 (Ru₆₅Cl₉), in a periodic cell of 10.79 by 10.07 Å at 122° (0.92 nm²) that is 25 Å high.", "dft": "Plane-wave PAW DFT, with a cutoff of 510 eV (around which the plane waves fade out), a 3×3 mesh of k-points centred on Γ, Gaussian smearing of 0.2 eV and a dipole correction. Each gas is one molecule in a box, at the same cutoff. Structures were converged on r²SCAN+rVV10's own forces, to 0.03 eV/Å unless a doubt says otherwise, by our optimiser, in which a learned potential only chooses the next point. Each energy is then a single point with a search for lower electronic states, magnetic ones included. The values in rev-vdW-DF2 and RPBE are such single points on r²SCAN+rVV10's structures, and not those methods' own minima or saddles. RPBE has no dispersion term, so can put a state that dispersion binds, as it does a large adsorbed molecule, far too high.", "search": "Paths were searched with the potential PET-MAD (PET-MAD-S 1.6, learned from r²SCAN without spin), with D3(BJ) added. From 8 choices of reacting atoms it relaxed 387 poses with the bonds half made, tried to climb from 22 of them to saddles, and drove the bonds from 40 other starts, and found 44 paths, repeats included. The choices were of these sorts: with Cl pulled along the terrace; with Cl pulled off the terrace. 3 of the lowest paths were then tried in DFT. The record gives the lowest, preferring those without side reactions. Each saddle has a negative curvature in DFT, and was followed down on both sides. A lower path, or another reaction altogether, may exist. Beside those counts, a second search from 59 new starts, with another learned potential, offered DFT two further paths. The path that is given came from it. A further search with the first potential set a terrace's Cl down all around the group, and pulled it in from 5 places where it came to rest. That gave no path, or none that looked clearly better, for DFT to follow. Lastly, a learned potential tried 6 hops, turns and uptakes, in search of a lower route, with any minima that the terrace's symmetry or an exchange of like atoms relates taken as one. That gave none.", "zero_point_terms": "They are harmonic, from the vibrations of 13 atoms at and around the reacting bonds, with all the others held.", "warnings": "The optimiser's points go through the program's interface for dynamics, which can warn of a trajectory's energy whenever the search jumps to an unrelated structure. A real change of electronic state at a given structure shows against its single point, and is then listed as a doubt."}, "known_errors": ["This sort of step hasn't been checked against measurements. In a related check of 14 measured bonds of H, O, Cl and I atoms to metals, r²SCAN+rVV10 overbound by a mean 12% (28% in the four with a halogen), where RPBE erred by 5%.", "In 25 such steps whose site and path were searched again, from other seeds and harder, the barrier moved by a mean 0.09 eV (16%). It fell by 0.1 to 0.2 eV in four, and rose by 0.1 to 0.5 eV in six. ", "Energies are electronic ones, extrapolated to no smearing, with no zero-point, thermal or entropy terms and no spin–orbit coupling. They hold for this slab and coverage, and the slab's size wasn't varied for this case.", "The adatom stands for one that a step edge, an ion or earlier etching has supplied, and the cost of making it isn't included. Real metals often etch through a thicker reacted layer, or as dimers and trimers, which weren't calculated."], "doubts": ["The leaving molecule has an open shell, for which semilocal DFT without spin–orbit coupling is less sure. That bears only on the energies to the gas.", "Some of these results are doubtful; see the notes after them."], "reacting_bonds": {"mechanism_searched": "The adatom binds one more Cl, which may also stay bound to the terrace. The path ends at the adsorbed RuCl₄, if that has a minimum, and the desorption is then given only as an energy.", "bonds_to_form": ["Ru65–Cl70"], "bonds_free_to_break_or_stay": ["Ru63–Cl70", "Ru50–Cl70"]}, "outcome": "One saddle was found on the path. The step's largest rise is from the surface before the step to the products apart. At the path's end the new ligand is on 1 terrace atom.", "values": [{"quantity": "barrier", "definition": "The energy of the saddle less that of the surface before the step.", "eV": {"r²SCAN+rVV10": 0.51, "rev-vdW-DF2": 0.49, "RPBE": 0.48}, "agreement": "The slab's 2 methods with dispersion span 0.02 eV, or 4% of r²SCAN+rVV10's value.", "zero_point_term_to_add_eV": {"r²SCAN+rVV10": -0.01}}, {"quantity": "reverse barrier", "definition": "The energy of the saddle less that of the path's end.", "eV": {"r²SCAN+rVV10": 0.39, "rev-vdW-DF2": 0.37, "RPBE": 0.17}, "agreement": "The slab's 2 methods with dispersion span 0.02 eV, or 5% of r²SCAN+rVV10's value.", "zero_point_term_to_add_eV": {"r²SCAN+rVV10": -0.02}}, {"quantity": "largest rise", "definition": "Each method's own largest rise from one state to a later one, between the reactants and the products, among the states that it calculated. In r²SCAN+rVV10 it's from the surface before the step to the products apart.", "eV": {"r²SCAN+rVV10": 5.77, "rev-vdW-DF2": 5.63, "RPBE": 2.6}, "agreement": "The slab's 2 methods with dispersion span 0.14 eV, or 2% of r²SCAN+rVV10's value.", "zero_point_term_to_add_eV": {"r²SCAN+rVV10": -0.06}}, {"quantity": "reaction energy", "definition": "The energy of the products apart less that of the surface before the step. It's negative where the step releases energy. The surface after is the lowest of 3 relaxed forms.", "eV": {"r²SCAN+rVV10": 5.77, "rev-vdW-DF2": 5.63, "RPBE": 2.6}, "agreement": "The slab's 2 methods with dispersion agree on the sign, and span 0.14 eV, or 2% of r²SCAN+rVV10's value. RPBE, without dispersion, has the same sign as r²SCAN+rVV10.", "zero_point_term_to_add_eV": {"r²SCAN+rVV10": -0.06}}, {"quantity": "reaction energy before anything leaves", "definition": "The energy of the path's end less that of the surface before the step. The path's end may not be the adsorbed product's lowest form.", "eV": {"r²SCAN+rVV10": 0.11, "rev-vdW-DF2": 0.11, "RPBE": 0.31}, "agreement": "The slab's 2 methods with dispersion agree on the sign, and span 0.00 eV, or 0% of r²SCAN+rVV10's value. RPBE, without dispersion, has the same sign as r²SCAN+rVV10.", "zero_point_term_to_add_eV": {"r²SCAN+rVV10": 0.01}}, {"quantity": "desorption energy of what leaves", "definition": "The energy of the products apart less that of the path's end. It includes the surface's relaxation afterwards, and no barrier to it was searched for. The path's end may not be the adsorbed product's lowest form.", "eV": {"r²SCAN+rVV10": 5.66, "rev-vdW-DF2": 5.51, "RPBE": 2.29}, "agreement": "The slab's 2 methods with dispersion agree on the sign, and span 0.15 eV, or 3% of r²SCAN+rVV10's value. RPBE, without dispersion, has the same sign as r²SCAN+rVV10.", "zero_point_term_to_add_eV": {"r²SCAN+rVV10": -0.07}}], "rate_constants": {"about": "log₁₀ of rates in s⁻¹ over one saddle at one site, by harmonic transition-state theory. Each takes its method's energies, and r²SCAN+rVV10's quantum vibrations of the atoms that the zero-point terms cover, with those under 50 cm⁻¹ raised to that. The spread is that of the methods with dispersion. It isn't the whole error, since tunnelling, other paths, anharmonic motion and the other atoms' entropy are left out. None is given where a barrier is too low for the theory, or from a molecule that the method binds by under 3kT. They haven't been checked against measurements, and aren't rates of growth or etching.", "tables": [{"of": "From the surface before the step over the saddle. The products lie above this saddle, so the whole step can be far slower.", "rates": [{"celsius": 25, "log10_per_second": {"r²SCAN+rVV10": 3.8, "rev-vdW-DF2": 4.1, "RPBE": 4.2}, "spread_in_decades": 0.3}, {"celsius": 250, "log10_per_second": {"r²SCAN+rVV10": 7.4, "rev-vdW-DF2": 7.6, "RPBE": 7.7}, "spread_in_decades": 0.2}, {"celsius": 600, "log10_per_second": {"r²SCAN+rVV10": 9.4, "rev-vdW-DF2": 9.5, "RPBE": 9.5}, "spread_in_decades": 0.1}]}, {"of": "Backwards from the path's end over the saddle.", "rates": [{"celsius": 25, "log10_per_second": {"r²SCAN+rVV10": 6.4, "rev-vdW-DF2": 6.8, "RPBE": 10.2}, "spread_in_decades": 0.4}, {"celsius": 250, "log10_per_second": {"r²SCAN+rVV10": 9.3, "rev-vdW-DF2": 9.5, "RPBE": 11.4}, "spread_in_decades": 0.2}, {"celsius": 600, "log10_per_second": {"r²SCAN+rVV10": 10.8, "rev-vdW-DF2": 10.9, "RPBE": 12.1}, "spread_in_decades": 0.1}]}]}, "notes": ["In the surface after the step the other adsorbed Cl atoms are in the lowest arrangement that was relaxed for this record, so the energies to the gas include their rearranging.", "A separate search found no form of the adsorbed product that lies more than 0.05 eV below the path's end in r²SCAN+rVV10.", "In rev-vdW-DF2 the atoms' moments differ much from r²SCAN+rVV10's in the surface before the step, the saddle, the path's end and the surface after the step.", "In RPBE the atoms' moments differ much from r²SCAN+rVV10's in the surface before the step, the saddle, the path's end and the surface after the step."], "states": {"about": "All of these are r²SCAN+rVV10's, unless a key names another method. An atom's number is its place in the cell, and a bonded neighbour is any atom within about 1.3 times the sum of the covalent radii, which at a saddle can be a mere contact. Energies count from the surface before the step, with any arriving gas far away. An imaginary wavenumber is from DFT's curvature along a direction that the optimiser's model gave, so its size is a lower limit. Atoms' moments are Hirshfeld's. Where a molecule has no bound empty level, its LUMO is a state of its box. A d band's centre is taken from 10 eV below the Fermi level to 5 eV above. The dipole is the whole cell's, and is positive where its positive end is on top.", "in_order": [{"state": "the surface before the step", "is": "a minimum", "energy_eV": 0.0, "lengths_Å": {"Ru65–Cl70": 3.67, "Ru63–Cl70": 2.42, "Ru50–Cl70": 2.54}, "bonded_neighbours_Å": {"Ru50": "Cl70 2.54, 10 Ru at 2.61 to 2.70", "Ru63": "Cl70 2.42, Cl72 2.44, 8 Ru at 2.60 to 2.70", "Ru65": "Cl68 2.32, Cl67 2.33, Cl66 2.34, Ru60 2.59, Ru53 2.64, Ru61 2.65, Ru55 2.69", "Cl70": "Ru63 2.42, Ru61 2.47, Ru50 2.54"}, "bader_charges_e": {"Ru50": 0.14, "Ru63": 0.27, "Ru65": 0.56, "Cl70": -0.45}, "moments_muB": {"cell": -0.61, "Ru50": -0.01, "Ru63": 0.01, "Ru65": -0.02, "Cl70": 0.0}, "work_function_eV": 5.59, "d_band_centres_from_the_fermi_level_eV": {"Ru50": -2.1, "Ru63": -1.99, "Ru65": -1.57}, "cell's_moment_by_method_muB": {"r²SCAN+rVV10": 0.6, "rev-vdW-DF2": 0.0, "RPBE": 0.0}, "dipole_e_Å": -0.36}, {"state": "the path's start", "is": "a minimum", "energy_eV": 0.0, "lengths_Å": {"Ru65–Cl70": 3.66, "Ru63–Cl70": 2.42, "Ru50–Cl70": 2.54}}, {"state": "the saddle", "is": "a saddle", "energy_eV": 0.51, "lengths_Å": {"Ru65–Cl70": 2.48, "Ru63–Cl70": 2.69, "Ru50–Cl70": 3.69}, "angles_deg": {"Ru63–Cl70–Ru65": 96, "Ru50–Cl70–Ru65": 111}, "imaginary_wavenumber_per_cm": 56, "bonded_neighbours_Å": {"Ru50": "10 Ru at 2.58 to 2.70", "Ru63": "Cl72 2.49, Cl70 2.69, Cl69 2.74, 8 Ru at 2.63 to 2.75", "Ru65": "Cl68 2.33, Cl66 2.36, Cl67 2.37, Cl70 2.48, Ru53 2.64, Ru60 2.65, Ru61 2.70, Ru55 2.76", "Cl70": "Ru61 2.42, Ru65 2.48, Ru63 2.69"}, "bader_charges_e": {"Ru50": 0.09, "Ru63": 0.27, "Ru65": 0.69, "Cl70": -0.46}, "moments_muB": {"cell": -0.96, "Ru50": 0.02, "Ru63": 0.09, "Ru65": -0.59, "Cl70": -0.05}, "work_function_eV": 5.45, "dipole_e_Å": -0.29, "other_bonds_since_the_reactants": "Ru63–Cl69 formed, and Ru60–Cl69 parted"}, {"state": "the path's end", "is": "a minimum", "energy_eV": 0.11, "lengths_Å": {"Ru65–Cl70": 2.34, "Ru63–Cl70": 2.97, "Ru50–Cl70": 3.8}, "bonded_neighbours_Å": {"Ru50": "Cl69 2.48, 10 Ru at 2.57 to 2.70", "Ru63": "Cl72 2.48, Cl69 2.50, 8 Ru at 2.59 to 2.70", "Ru65": "Cl68 2.34, Cl70 2.34, Cl66 2.36, Cl67 2.36, Ru61 2.67, Ru60 2.68, Ru53 2.71, Ru55 2.71", "Cl70": "Ru65 2.34, Ru61 2.45"}, "bader_charges_e": {"Ru50": 0.14, "Ru63": 0.27, "Ru65": 0.66, "Cl70": -0.45}, "moments_muB": {"cell": 0.31, "Ru50": 0.06, "Ru63": 0.06, "Ru65": 0.0, "Cl70": 0.0}, "work_function_eV": 5.09, "dipole_e_Å": -0.11, "other_bonds_since_the_reactants": "Ru50–Cl69, Ru60–Cl68 and Ru63–Cl69 formed, and Ru60–Cl69 parted"}, {"state": "the surface after the step", "is": "a minimum", "bonded_neighbours_Å": {"Ru50": "10 Ru at 2.59 to 2.69", "Ru63": "Cl72 2.43, 8 Ru at 2.55 to 2.68"}, "bader_charges_e": {"Ru50": 0.07, "Ru63": 0.11}, "moments_muB": {"cell": 0.0, "Ru50": 0.0, "Ru63": 0.43}, "work_function_eV": 5.16, "cell's_moment_by_method_muB": {"r²SCAN+rVV10": 0.0, "rev-vdW-DF2": 0.0, "RPBE": 0.0}, "dipole_e_Å": -0.14}, {"state": "the leaving gas", "is": "a molecule of RuCl₄", "lengths_Å": {"Ru65–Cl70": 2.23}, "bonded_neighbours_Å": {"Ru65": "Cl66 2.23, Cl70 2.23, Cl68 2.23, Cl67 2.23", "Cl70": "Ru65 2.23"}, "bader_charges_e": {"Ru65": 1.43, "Cl70": -0.36}, "moments_muB": {"molecule": 4.0, "Ru65": 2.68, "Cl66": 0.33, "Cl67": 0.33, "Cl68": 0.33}, "homo_lumo_gap_eV": {"r²SCAN+rVV10": 1.31}}]}, "structures": {"about": "Positions in Å of the reacting groups and the atoms that hold them, with the vacuum along +z. The minima and saddles are r²SCAN+rVV10's. The slab is periodic in its plane, so two bonded atoms may be printed a cell apart.", "the path's start": "Ru50 1.35 9.55 12.99; Ru53 -1.32 5.33 13.00; Ru55 1.32 5.29 13.00; Ru59 -2.69 7.43 13.77; Ru60 -0.02 3.23 13.72; Ru61 0.02 7.38 13.72; Ru62 2.69 3.22 13.78; Ru63 2.69 7.42 13.76; Ru65 -0.05 5.26 15.31; Cl66 -1.83 6.68 15.84; Cl67 1.90 4.08 15.81; Cl68 -0.53 4.57 17.48; Cl70 1.36 8.65 15.37", "the saddle": "Ru50 1.34 9.55 12.91; Ru53 -1.33 5.32 13.01; Ru55 1.33 5.32 13.02; Ru59 -2.68 7.40 13.78; Ru60 -0.02 3.21 13.72; Ru61 0.02 7.43 13.70; Ru62 2.68 3.22 13.79; Ru63 2.66 7.45 13.80; Ru65 -0.13 5.29 15.36; Cl66 -2.06 6.53 15.89; Cl67 1.87 4.10 15.82; Cl68 -0.97 3.81 16.95; Cl70 0.99 7.43 15.91", "the path's end": "Ru50 1.35 9.53 12.94; Ru53 -1.32 5.33 13.01; Ru55 1.32 5.30 13.01; Ru59 -2.68 7.38 13.82; Ru60 -0.03 3.20 13.72; Ru61 0.03 7.42 13.73; Ru62 2.68 3.24 13.81; Ru63 2.70 7.41 13.74; Ru65 0.00 5.32 15.37; Cl66 -2.06 6.36 15.90; Cl67 2.05 4.27 15.89; Cl68 -0.82 3.22 16.04; Cl70 0.81 7.41 16.04"}, "notes_on_the_results": {"doubts": ["In r²SCAN+rVV10 this slab is slightly lower with weak magnetic moments, which are probably an artefact of the functional.", "The program warned of the electronic state or energy of the saddle (unconfirmed state).", "The relaxation of the leaving gas ran out of steps, with a largest force of 0.04 eV/Å."]}, "run_times": ["search for an adatom's site with the learned potential PET-MAD and D3(BJ), 2 runs (74 atoms): 797 to 861 s each on 16 vCPUs (AMD EPYC).", "r²SCAN+rVV10 relaxation, with the learned potential PET-MAD choosing the steps, 8 runs (69 to 74 atoms): 249 to 4,831 s each on 16 vCPUs (AMD EPYC, AMD EPYC 9755, Intel Xeon, Intel Xeon 6975P-C).", "r²SCAN+rVV10 single point, with a search for lower electronic states, 11 runs (69 to 74 atoms): 1,228 to 4,976 s each on 16 vCPUs (AMD EPYC, Intel Xeon, Intel Xeon 6975P-C, Intel Xeon Platinum 8488C).", "r²SCAN+rVV10 relaxations of a molecule in the DFT code, from several shapes and spins (5 atoms): 979 s on 8 vCPUs (AMD EPYC).", "starts for a second search with the learned potential PET-MAD and D3(BJ), 2 runs (74 atoms): 215 to 225 s each on 8 vCPUs (AMD EPYC).", "searches for saddles and their ends with a learned potential, and not DFT, 5 runs (74 atoms): 1 to 26 s each on one shared H100.", "single points on a second search's paths with the learned potential PET-MAD and D3(BJ), 2 runs (74 atoms): 54 to 65 s each on 4 vCPUs (AMD EPYC).", "search for the step's paths with the learned potential PET-MAD and D3(BJ), 2 runs (74 atoms): 1,010 to 2,447 s each on 16 vCPUs (AMD EPYC).", "r²SCAN+rVV10 search for saddles and their ends in the DFT code, with the learned potential PET-MAD choosing the steps (74 atoms): 16,345 s on 16 vCPUs (AMD EPYC).", "relaxations with the learned potential PET-MAD and D3(BJ) (69 atoms): 382 s on 8 vCPUs (AMD EPYC).", "r²SCAN+rVV10 relaxation of a molecule in the DFT code, with the learned potential PET-MAD choosing the steps, 3 runs (5 atoms): 193 to 256 s each on 8 vCPUs (AMD EPYC, Intel Xeon).", "r²SCAN+rVV10 single point of a molecule in the DFT code, with a search for lower electronic states, 2 runs (5 atoms): 45 to 228 s each on 8 vCPUs (AMD EPYC, Intel Xeon).", "rev-vdW-DF2 single point of a molecule in the DFT code, with a search for lower electronic states (5 atoms): 43 s on 8 vCPUs (AMD EPYC).", "RPBE single point of a molecule in the DFT code, with a search for lower electronic states (5 atoms): 22 s on 8 vCPUs (AMD EPYC).", "rev-vdW-DF2 single point, with a search for lower electronic states, 2 runs (74 atoms): 245 to 497 s each on 16 vCPUs (AMD EPYC, Intel Xeon 6975P-C).", "RPBE single point, with a search for lower electronic states, 2 runs (74 atoms): 374 to 595 s each on 16 vCPUs (AMD EPYC, Intel Xeon 6975P-C).", "rev-vdW-DF2 single points on 3 structures in the DFT code, with a search for lower electronic states (74 atoms): 1,404 s on 16 vCPUs (Intel Xeon 6975P-C).", "RPBE single points on 3 structures in the DFT code, with a search for lower electronic states (74 atoms): 1,310 s on 16 vCPUs (Intel Xeon 6975P-C).", "r²SCAN+rVV10 force constants by finite differences in the DFT code, 4 runs (69 to 74 atoms): 7,293 to 7,993 s each on 16 vCPUs (Intel Xeon 6975P-C).", "r²SCAN+rVV10 force constants by finite differences in the DFT code (5 atoms): 227 s on 8 vCPUs (AMD EPYC).", "search for paths from an adatom's other sides with the learned potential PET-MAD and D3(BJ) (74 atoms): 308 s on 16 vCPUs (Intel Xeon).", "relaxations with a learned potential, and not DFT (74 atoms): 1 s on one shared H100."]}